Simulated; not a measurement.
{"formula": "Co4Ge5", "space_group": "P-4c2", "property": "Bader charges", "method": {"name": "r²SCAN, with Bader's analysis of the density", "program": "our DFT code", "known_error": "In our tests on over 100 crystals, our DFT code's and VASP's mean charges of an element differed by 0.01 e in the median, and by about 0.3 e at most, in perchlorates, where our DFT code's match a calculation with all the electrons."}, "notes": ["Sites are numbered by element in the order of the structure's list, and are given only where an element's atoms differ by 0.05 e or more.", "A Bader charge is not an oxidation state: in a salt it's usually smaller, and in an alloy it also counts how the atoms share the space.", "Our own script averages the atoms' charges, and gives any maximum of the density on a bond between two like atoms of a non-metal or metalloid to those atoms.", "Electrons between the atoms, as in an electride, count as an atom's unless the density has a maximum there.", "The remaining notes are on the crystal's structure and ground state.", "r²SCAN puts the magnetic metals Cr, Fe and Co too low in energy beside many of their compounds, so one that has been made can seem unstable, most of all where that element is among its competing phases."], "caution": "The crystal's structure or ground state is in some doubt; see the notes after the results.", "values": {"mean_charges_e": {"Co": -0.18, "Ge": 0.15}, "charges_of_unlike_sites_e": {"Co1": -0.23, "Co2": -0.09, "Co3": -0.2, "Co4": -0.23, "Co5": -0.16, "Ge1": 0.11, "Ge2": 0.18, "Ge3": 0.13}, "mean_basin_volumes_Å3": {"Co": 12.0, "Ge": 15.1}}, "structure": {"cell": {"a": 5.311, "c": 17.513}, "sites": [["Co", "2a", 0, 0, 0.25], ["Co", "2c", 0, 0, 0], ["Co", "4h", 0.5, 0.5, 0.1373], ["Co", "4i", 0, 0.5, 0.0548], ["Co", "4i", 0, 0.5, 0.3243], ["Ge", "4e", 0.3182, 0.3182, 0.25], ["Ge", "8j", 0.1468, 0.2287, 0.6451], ["Ge", "8j", 0.2025, 0.3398, 0.4447]], "relaxed_in": "r²SCAN", "starting_structure": "a guess, made by putting other elements into another crystal's structure, and relaxing or resizing it with learned potentials"}, "ground_state": {"method": "r²SCAN", "program": "our DFT code", "energy_above_hull_meV_per_atom": 73, "magnetic_order": "ferrimagnetic", "kind_of_order_is_decided_in_this_method": false}, "notes_on_the_results": {"notes": ["The remaining notes are on the crystal's structure and ground state.", "DFT often gives a metal weak moments that the real one lacks, so this one's may not be real."]}, "run_times": {"this_property": ["Our DFT code, r²SCAN single point with Bader charges (36 atoms, 196 k-points, spin-polarised): 12 min on 16 vCPUs (Intel Xeon)."]}}